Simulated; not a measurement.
{"formula": "Cs2NbI4F2", "space_group": "I4/mmm", "property": "orbital make-up of the electronic states", "method": {"name": "r²SCAN+rVV10, with Löwdin's projections of the states", "program": "our DFT code", "known_error": "In our tests on 61 crystals, our DFT code and VASP agreed within 0.05 eV on a centre and 1 point on a share nine times in ten, but another choice of orbitals often changes a share by 10 to 60% of itself, and typically moves a centre by 0.1 eV, or by 0.3 for an early metal's d and 0.7 for a metal's p."}, "notes": ["Our DFT code projects the states on free atoms' orbitals, made orthogonal by Löwdin's method, and our own script averages over energy, so counts and shares are approximate.", "A shell's centre is the mean energy of the middle 80% of its filled states, over all its element's atoms, and its marks are the means around their 10% and 90% points. Its count includes its share of the bonds, so a formally empty shell has one too.", "What a shell has below the lowest energy that is counted, as in the 2s bands of N, O and F, is left out, so its count can be short.", "Energies are from the valence-band top, and states are counted down to −12 eV, or −17 for Cs 5p. A shell may have gaps between its marks, so its centre is a mean and needn't be a level. Weight in a distant band can pull a mark far out, and the centre too.", "The shares of the highest filled and the lowest empty state are means over any states that are degenerate with them. Those within 0.3 eV can differ, since a flatter band nearby can outweigh that state.", "The rest of the states lies in shells that aren't named, such as most elements' outer s, or in no orbital, as between the atoms. Most metals' empty p shells aren't projected on, so their neighbours' counts and shares take in part of that weight.", "The empty d shell of Cs isn't projected on, so the other atoms' shares take in part of that weight.", "These states are calculated without spin–orbit coupling, which would split Cs 5p and I 5p.", "The remaining notes are on the crystal's structure and ground state.", "Without a U, the gap in r²SCAN+rVV10 of a compound with moments on an open d shell can be several times too narrow.", "r²SCAN+rVV10 can choose the wrong magnetic order, or give one to a crystal that really has none."], "values": {"filled_shells": {"Cs 5p": {"electrons_per_atom": 6.0, "centre_eV": -8.02, "lower_mark_eV": -8.1, "upper_mark_eV": -7.9}, "Nb 4d": {"electrons_per_atom": 3.1, "centre_eV": -3.38, "lower_mark_eV": -6.4, "upper_mark_eV": -0.1}, "I 5p": {"electrons_per_atom": 5.4, "centre_eV": -2.05, "lower_mark_eV": -3.3, "upper_mark_eV": -1.2}, "F 2p": {"electrons_per_atom": 5.5, "centre_eV": -5.61, "lower_mark_eV": -6.9, "upper_mark_eV": -4.9}}, "shares_within_0.3_eV_of_the_valence_band_top_percent": {"Nb 4d": 64, "I 5p": 33, "the rest": 4}, "shares_within_0.3_eV_of_the_conduction_band_bottom_percent": {"Nb 4d": 77, "F 2p": 10, "I 5p": 8, "the rest": 4}, "shares_of_the_highest_filled_state_percent": {"Nb 4d": 61, "I 5p": 37, "the rest": 2}, "shares_of_the_lowest_empty_state_percent": {"Nb 4d": 76, "F 2p": 15, "I 5p": 4, "the rest": 5}}, "structure": {"cell": {"a": 8.342, "c": 10.077}, "sites": [["Cs", "4d", 0, 0.5, 0.25], ["Nb", "2a", 0, 0, 0], ["I", "8h", 0.2425, 0.2425, 0], ["F", "4e", 0, 0, 0.1874]], "relaxed_in": "r²SCAN+rVV10", "starting_structure": "a calculated one, made by putting other elements into a structure from the Materials Project or the Crystallography Open Database and relaxing it with the learned potential PET-OMat"}, "ground_state": {"method": "r²SCAN+rVV10", "program": "our DFT code", "energy_above_hull_meV_per_atom": 20, "magnetic_order": "antiferromagnetic"}, "notes_on_the_results": {"notes": ["The highest energy at which Cs 5p holds most of the states is −7.88 eV, and the next band begins 0.75 eV above that."]}, "run_times": {"this_property": ["Our DFT code, r²SCAN+rVV10 single point with density of states (18 atoms, 48 k-points, 320-point k-mesh for the density of states, spin-polarised): 2.2 min on 16 vCPUs (Intel Xeon)."]}}